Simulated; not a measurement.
{"material": "amorphous C₈₁H₁₉ at 2.482 g/cm³", "family": "covalent amorphous films", "design": {"base": "C", "second": "H", "second_percent": 19, "third": null, "third_percent": 0, "fourth": null, "fourth_percent": 0, "packing": 81}, "nominal_atomic_percent": {"C": 81.0, "H": 19.0}, "method": "One cell of this glass, which learned potentials quenched from the melt and DFT then relaxed. One cell's values scatter about the glass's. Springs hindered gas molecules from forming while it was hot, and where there is Si they also hinder any O from bonding to C or H. The density is an input. So fast a quench leaves far more dangling bonds than a real film has, and the composition may really crystallise or unmix. VASP then calculated the cells in r²SCAN+rVV10 at one k-point, without spin. A cell counts as relaxed if no force is over 0.15 eV/Å. A learned potential proposes how the ions follow a strain or a field, and directions in which it slides are pinned. That can leave one cell's modulus a fifth too high. The moduli are Voigt's averages, an upper bound. Neighbours are counted within 0.4 Å of the sum of their covalent radii but not across four-membered rings, and their means are over the atoms other than hydrogen. The mean bond length averages each kind of bond's median, and leaves out bonds to hydrogen. The formation energy is from the elements' crystals and molecules, whose runs had their own cutoff and k-meshes, with no correction. The electrons' responses are plain r²SCAN's. The spectrum is of independent electrons on a finer mesh, with the empty bands raised by HSE06's shift. The index is at 633 nm, from ε∞ in a finite field, with that spectrum's dispersion. A defect's absorption can pull a cell's index below √ε∞.", "check_against_measurements": {"summary": "Against measurements on deposited films, at their measured densities, this method's mean error, and its root-mean-square error in a change, were: Young's modulus 15% high and 31% (9 cases, and 4 with no value); index 31% high and 76% (10 cases, and 7 with no value); dielectric constant κ 4% low and 23% (13 cases, and 1 with no value). Over amorphous materials of all sorts, they were 1% high and 2% for 50 bond lengths, and 1% high and 13% for 53 coordination numbers. The index did no better than predicting no change. No formation energy or thermal conductivity was compared.", "properties": {"Young's modulus": {"bar": "missed, with an error in a change of 31%, against a bar of 22% and 143% for predicting no change", "least_change_taken_as_resolved": "37%"}, "dielectric constant κ": {"bar": "missed, with an error in a change of 23%, against a bar of 15% and 40% for predicting no change", "least_change_taken_as_resolved": "27%"}, "mean bond length": {"bar": "missed, with an error in a change of 2.7% among films, against a bar of 2% and 22% for predicting no change", "least_change_taken_as_resolved": "4%"}, "mean coordination number": {"bar": "missed, with an error in a change of 13% (15% among films), against a bar of 10% and 69% for predicting no change", "least_change_taken_as_resolved": "17%"}}, "failed": {"refractive index": "an error in a change of 76%, against a bar of 3.5% and 18% for predicting no change"}}, "atoms_in_the_cell": {"C": 94, "H": 22}, "density_g_per_cm3": 2.482, "youngs_modulus_gpa": 331.173, "mean_coordination": 3.447, "mean_bond_length_angstrom": 1.488, "formation_energy_ev_per_atom": 0.433, "pressure_gpa": 11.799, "bulk_modulus_gpa": 213.422, "shear_modulus_gpa": 133.389, "failures": [], "structure_from_the_learned_potential": {"cubic_cell_side_angstrom": 9.166, "positions_angstrom": {"C": [[0.879, 1.727, 5.232], [7.367, 1.233, 4.739], [8.121, 0.885, 2.566], [1.355, 7.551, 1.578], [8.926, 8.329, 8.204], [8.091, 2.025, 3.713], [8.471, 3.587, 7.709], [0.178, 0.703, 6.029], [8.008, 0.332, 5.543], [2.284, 8.951, 6.918], [0.209, 2.572, 4.188], [3.593, 3.722, 2.756], [0.284, 3.991, 4.574], [1.534, 8.067, 4.735], [6.979, 3.23, 7.516], [6.533, 2.791, 0.664], [1.343, 9.055, 3.565], [0.425, 3.281, 8.47], [3.988, 1.354, 1.955], [4.962, 0.402, 1.256], [5.106, 6.786, 0.992], [2.639, 1.938, 8.676], [8.991, 6.246, 5.218], [3.205, 2.05, 7.238], [4.749, 5.078, 5.287], [3.057, 7.836, 4.619], [6.795, 0.961, 8.241], [6.464, 5.347, 3.185], [0.665, 9.062, 8.816], [1.843, 1.165, 4.198], [5.405, 7.88, 7.811], [2.01, 8.866, 8.348], [4.302, 5.747, 1.34], [7.873, 6.46, 8.733], [1.899, 6.124, 1.455], [1.246, 6.697, 7.452], [7.197, 1.555, 0.354], [3.07, 3.044, 0.415], [2.904, 0.502, 0.006], [8.532, 5.991, 0.684], [0.881, 5.412, 7.601], [3.177, 7.531, 3.118], [4.123, 8.925, 0.339], [3.063, 5.726, 0.495], [6.256, 0.658, 4.074], [0.935, 6.718, 4.52], [3.053, 0.947, 6.43], [8.293, 7.074, 6.271], [6.024, 7.449, 1.82], [4.432, 3.761, 5.655], [0.02, 7.677, 2.198], [3.455, 6.672, 8.48], [6.058, 8.037, 5.569], [6.971, 6.714, 2.687], [6.501, 1.848, 7.293], [1.044, 2.093, 8.957], [3.976, 5.225, 2.723], [9.062, 8.87, 3.08], [5.943, 8.831, 1.895], [3.451, 4.42, 7.695], [3.726, 3.361, 6.83], [4.538, 7.556, 8.974], [3.212, 1.061, 4.908], [7.418, 8.223, 5.812], [2.227, 3.53, 3.319], [5.331, 8.931, 4.767], [1.066, 8.649, 6.109], [0.28, 7.676, 6.957], [8.276, 1.151, 1.128], [2.987, 0.284, 1.482], [2.71, 6.114, 2.877], [2.713, 4.369, 8.988], [5.302, 7.295, 6.568], [8.732, 4.872, 7.017], [6.7, 0.43, 2.824], [0.36, 1.04, 0.398], [1.427, 4.471, 3.916], [7.778, 5.998, 7.297], [5.07, 5.547, 3.832], [3.658, 2.777, 1.575], [1.221, 4.526, 8.716], [3.917, 5.67, 7.466], [6.344, 3.646, 8.823], [7.617, 7.924, 8.631], [6.592, 8.674, 8.179], [1.731, 5.798, 3.879], [4.619, 6.047, 6.342], [0.653, 5.172, 0.888], [2.25, 8.489, 2.379], [2.377, 7.474, 7.881], [8.873, 4.875, 5.473], [1.464, 2.314, 3.264], [8.25, 6.768, 1.911], [3.95, 8.991, 4.753]], "H": [[3.342, 6.976, 5.204], [7.456, 2.817, 3.32], [0.478, 4.36, 1.598], [6.748, 5.739, 7.076], [4.323, 3.291, 3.44], [8.513, 8.534, 3.946], [4.212, 1.315, 3.004], [6.346, 3.034, 1.697], [0.028, 1.082, 7.041], [1.263, 1.975, 2.242], [7.185, 4.959, 3.897], [5.889, 4.616, 8.942], [1.425, 2.4, 5.881], [4.838, 3.005, 5.005], [4.19, 7.669, 2.803], [5.931, 1.603, 6.419], [3.778, 1.944, 4.697], [6.643, 3.85, 6.694], [5.038, 6.621, 3.961], [6.403, 4.662, 2.346], [1.203, 7.893, 0.581], [7.131, 7.31, 3.583]]}}, "structure_relaxed_by_dft": {"cubic_cell_side_angstrom": 9.166, "positions_angstrom": {"C": [[0.877, 1.726, 5.227], [7.362, 1.26, 4.762], [8.118, 0.926, 2.581], [1.38, 7.543, 1.565], [8.918, 8.303, 8.247], [8.077, 2.062, 3.733], [8.487, 3.567, 7.704], [0.175, 0.708, 6.027], [8.008, 0.334, 5.533], [2.269, 9.014, 6.906], [0.209, 2.584, 4.195], [3.597, 3.703, 2.78], [0.277, 4.002, 4.56], [1.542, 8.075, 4.737], [6.994, 3.204, 7.497], [6.471, 2.8, 0.657], [1.346, 9.057, 3.557], [0.425, 3.287, 8.488], [4.008, 1.338, 1.942], [5.017, 0.44, 1.213], [5.116, 6.782, 0.997], [2.658, 1.937, 8.677], [8.999, 6.258, 5.226], [3.224, 2.059, 7.242], [4.775, 5.076, 5.298], [3.066, 7.833, 4.62], [6.771, 0.946, 8.24], [6.487, 5.337, 3.183], [0.647, 9.072, 8.815], [1.837, 1.171, 4.183], [5.412, 7.874, 7.806], [2.012, 8.871, 8.334], [4.318, 5.739, 1.353], [7.862, 6.44, 8.743], [1.905, 6.104, 1.478], [1.25, 6.691, 7.455], [7.117, 1.535, 0.367], [3.08, 3.039, 0.422], [2.909, 0.513, 0.004], [8.547, 5.98, 0.69], [0.897, 5.398, 7.593], [3.192, 7.527, 3.124], [4.137, 8.93, 0.327], [3.075, 5.714, 0.513], [6.24, 0.701, 4.088], [0.945, 6.728, 4.543], [3.033, 0.982, 6.414], [8.295, 7.071, 6.283], [6.038, 7.458, 1.829], [4.46, 3.757, 5.666], [0.021, 7.703, 2.156], [3.452, 6.661, 8.5], [6.065, 8.037, 5.552], [6.99, 6.707, 2.688], [6.485, 1.828, 7.272], [1.049, 2.103, 8.97], [3.989, 5.205, 2.742], [9.066, 8.894, 3.058], [5.95, 8.832, 1.91], [3.456, 4.418, 7.704], [3.742, 3.364, 6.839], [4.545, 7.548, 8.978], [3.201, 1.076, 4.89], [7.419, 8.215, 5.795], [2.193, 3.534, 3.281], [5.324, 8.963, 4.786], [1.064, 8.658, 6.115], [0.279, 7.675, 6.971], [8.254, 1.222, 1.128], [2.999, 0.277, 1.472], [2.711, 6.11, 2.879], [2.716, 4.362, 8.998], [5.311, 7.301, 6.565], [8.744, 4.862, 7.011], [6.697, 0.429, 2.848], [0.334, 1.069, 0.369], [1.383, 4.495, 3.851], [7.777, 5.977, 7.305], [5.092, 5.541, 3.84], [3.664, 2.768, 1.585], [1.225, 4.528, 8.738], [3.913, 5.672, 7.472], [6.377, 3.666, 8.807], [7.596, 7.91, 8.664], [6.581, 8.661, 8.185], [1.725, 5.81, 3.88], [4.627, 6.044, 6.351], [0.663, 5.159, 0.9], [2.265, 8.48, 2.381], [2.349, 7.454, 7.94], [8.877, 4.872, 5.481], [1.425, 2.315, 3.253], [8.267, 6.768, 1.906], [3.956, 9.001, 4.749]], "H": [[3.343, 6.978, 5.223], [7.442, 2.854, 3.33], [0.466, 4.344, 1.608], [6.759, 5.68, 7.069], [4.3, 3.255, 3.483], [8.509, 8.525, 3.914], [4.228, 1.273, 2.995], [6.179, 3.029, 1.674], [0.026, 1.1, 7.035], [1.17, 1.985, 2.237], [7.208, 4.949, 3.897], [5.952, 4.653, 8.905], [1.419, 2.406, 5.876], [4.881, 2.995, 5.029], [4.204, 7.672, 2.808], [5.85, 1.604, 6.431], [3.767, 1.959, 4.67], [6.664, 3.829, 6.67], [5.054, 6.619, 3.961], [6.434, 4.639, 2.349], [1.319, 7.84, 0.555], [7.159, 7.297, 3.589]]}}, "run_times": ["melt and quenches on learned NEPs in LAMMPS, and an anneal on PET-MAD-S 1.6, 6 runs (115 to 116 atoms): 3,745 to 4,120 s each on 4 vCPUs (Intel Xeon).", "r²SCAN+rVV10 relaxation in VASP, 6 runs (115 to 116 atoms): 248 to 617 s each on 16 vCPUs (AMD EPYC, Intel Xeon).", "a step, with no result, 4 runs: 31 to 1,922 s each on 16 vCPUs (AMD EPYC, Intel Xeon).", "r²SCAN+rVV10 elastic constants in VASP, 6 runs (115 to 116 atoms): 411 to 859 s each on 16 vCPUs (AMD EPYC, Intel Xeon).", "HSE06 levels in VASP, 4 runs (115 to 116 atoms): 72 to 111 s each on 16 vCPUs (AMD EPYC, Intel Xeon).", "r²SCAN optical spectrum in VASP, 4 runs (115 to 116 atoms): 190 to 361 s each on 16 vCPUs (AMD EPYC, Intel Xeon)."]}